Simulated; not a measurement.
{"material": "amorphous Fe₆₂B₂₁Si₁₀Mo₇", "nominal_atomic_percent": {"B": 21.0, "Fe": 62.0, "Mo": 7.0, "Si": 10.0}, "how_its_cells_were_made": "The learned potential PET-OMat-S 1.0 cooled 4 melts of about 100 atoms (starting temperature 2400 to 2600 K) at 65 to 72 K/ps, with its pressure corrected to DFT's, to 45% of their starting temperature, and then to 300 K in a few ps. VASP, in r²SCAN at one k-point, with collinear spin from a ferromagnetic start, then relaxed each glass's atoms and volume at 0 K. So fast a quench leaves more disorder than a real glass has, and the composition may really crystallise or unmix.", "cell": "Number 3 of 4. One cell's values scatter about the glass's.", "atoms_in_the_cell": {"B": 20, "Fe": 60, "Mo": 7, "Si": 10}, "structure": {"method": "A learned potential's quench, relaxed in r²SCAN by VASP.", "cubic_cell_side_angstrom": 10.171, "positions_angstrom": {"B": [[3.4, 2.59, 9.97], [3.7, 4.55, 5.21], [5.63, 4.75, 2.55], [9.85, 7.67, 5.8], [7.43, 2.6, 0.8], [6.59, 8.74, 2.17], [5.26, 2.56, 7.09], [9.82, 7.19, 9.06], [3.25, 7.94, 3.9], [0.15, 4.86, 3.74], [2.68, 4.6, 2.26], [2.34, 9.47, 3.67], [4.84, 1.45, 3.66], [9.52, 1.14, 7.78], [2.34, 6.72, 7.06], [7.96, 1.83, 3.96], [8.0, 3.5, 9.58], [6.3, 0.61, 8.97], [7.41, 7.25, 1.92], [9.76, 0.55, 0.59]], "Fe": [[3.36, 2.5, 7.93], [2.34, 4.5, 6.86], [1.17, 6.17, 5.42], [8.39, 3.93, 3.56], [6.92, 6.24, 5.88], [5.3, 0.61, 7.1], [6.42, 2.77, 2.59], [5.73, 4.53, 4.73], [9.26, 0.2, 3.95], [8.33, 1.37, 9.53], [0.8, 7.96, 7.57], [4.51, 9.52, 2.35], [8.47, 1.42, 2.04], [4.17, 3.39, 3.35], [3.75, 2.42, 5.55], [2.0, 3.87, 4.13], [0.76, 0.3, 2.3], [5.45, 5.78, 9.71], [2.14, 2.76, 1.48], [9.72, 2.82, 0.64], [9.04, 6.01, 4.9], [2.47, 8.22, 1.95], [6.43, 0.54, 0.89], [6.22, 2.25, 5.15], [1.7, 8.64, 9.78], [9.54, 3.31, 8.1], [0.14, 2.51, 3.36], [4.48, 1.69, 1.49], [3.52, 8.34, 7.76], [7.32, 2.37, 7.55], [0.44, 8.31, 3.75], [1.96, 8.49, 5.65], [6.96, 5.9, 3.36], [5.03, 4.51, 7.08], [3.99, 5.85, 3.27], [9.72, 9.43, 8.95], [0.63, 4.58, 1.75], [2.77, 1.35, 3.29], [7.22, 4.77, 1.05], [9.49, 5.16, 9.87], [4.42, 4.21, 1.1], [1.47, 3.7, 9.35], [5.54, 7.84, 3.89], [8.23, 7.79, 7.46], [9.01, 1.93, 5.82], [7.72, 10.16, 7.6], [2.86, 6.07, 0.75], [6.56, 0.29, 3.28], [1.49, 6.06, 8.9], [9.53, 5.75, 7.31], [7.8, 6.91, 9.85], [9.17, 6.25, 2.4], [1.3, 0.7, 4.97], [7.34, 4.98, 8.28], [1.65, 6.3, 3.11], [5.72, 8.69, 8.78], [0.12, 3.96, 5.63], [5.42, 6.9, 1.61], [9.75, 9.7, 6.29], [6.03, 8.53, 6.25]], "Mo": [[4.02, 6.71, 5.68], [4.03, 0.39, 9.33], [1.13, 1.23, 9.3], [5.7, 2.81, 9.45], [8.0, 8.18, 4.23], [8.91, 8.85, 1.61], [4.19, 9.86, 4.96]], "Si": [[2.63, 0.28, 1.08], [3.59, 4.66, 8.98], [7.33, 0.18, 5.42], [2.72, 0.31, 7.04], [7.9, 4.12, 6.04], [0.59, 6.99, 0.94], [4.03, 8.07, 0.07], [7.6, 9.22, 9.76], [5.66, 6.73, 7.68], [1.19, 2.26, 6.88]]}}, "density": {"method": "The volume that VASP's r²SCAN gave after the learned potential's quench.", "known_error": "Against 31 measured amorphous metals it was 3% high on average, and its root-mean-square error in a change was 9%.", "g_per_cm3": 7.13}}